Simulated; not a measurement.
{"material": "amorphous SiO₂/largely crystalline HfO₂ with an oxide layer of 50% Ba and 50% Tl", "family": "dipole layers between amorphous silica and largely crystalline hafnia", "design": {"dopant": "Tl", "codopant": "Ba", "share": 50}, "added_cations_1e14_per_cm2": {"Ba": 3.63, "Tl": 3.63}, "method": "Learned potentials made this structure. NEP89 quenched the two films, and PET-MAD relaxed them, and then, with every mass set to 25 u, melted the middle of the stack at 5000 K, held it at 3200 K for 4.5 ps, cooled it to 1400 K in 9 ps and then to 100 K, and relaxed it. r²SCAN at 500 eV (PAW, Γ point, dipole correction) then relaxed it for up to 12 steps, towards 0.12 eV/Å. Atoms tagged 0 stayed where the potentials put them, and those tagged 2 moved as one body. The undoped stacks' and crystalline oxides' values were calculated beforehand in the DFT code, with the same PAW files. A threshold shift is the vacuum step of a blank, which is the same stack with a layer of HfO₂, less this stack's.", "check_against_measurements": "This method missed its check: for six elements, differences between mean shifts were 0.32 V off, where 0.25 was allowed and predicting no change gives 0.44. That supports a large change's direction, and not its size. The other quantities are unchecked. No measured shift was compared for Ba. No measured shift was compared for Tl.", "limits": "There is no silicon channel, gate metal or fixed charge, and the layer was put at the interface by hand. The potentials have no explicit long-range electrostatics. PET-MAD's energies favour large dipoles more than r²SCAN's do, so it probably exaggerates differences between layers. The slab's free faces can set its gap. The melt's height is fixed by an assumed volume for each oxide, which the added thickness mostly repeats.", "note": "This is one small glass. Its step scatters from glass to glass by 0.6 to 1.2 V, depending on the layer, so only the mean of many is a prediction. A state's shares are as the DFT code divides it among the atoms, and another division would give other shares.", "zero_of_the_shifts": "The blank only adds HfO₂ to HfO₂, which should shift nothing, yet its vacuum step lies 0.26 ± 0.05 V from that of the stack with no layer, for an unknown cause. So the zero of these shifts is unsure by about that much, and those from the blank were mostly more negative than the measured ones.", "threshold_shift_of_all_cells_V": {"mean": -1.198, "standard_error": 0.087, "cells": 123, "mean_from_the_stack_with_no_layer": -0.944}, "r2SCAN": {"vacuum_step_hafnia_less_silica_eV": 0.178, "slab_gap_eV": 3.023, "highest_filled_state_shares": {"Si": 0.0, "O": 0.95, "Hf": 0.05, "Ba": 0.0, "Tl": 0.0}, "lowest_empty_state_shares": {"Si": 0.01, "O": 0.29, "Hf": 0.01, "Ba": 0.08, "Tl": 0.61}, "threshold_shift_V": -1.872, "largest_force_left_eV_per_angstrom": 1.147, "dopants": {"Ba": {"effective_coordination_number": 5.03, "oxygen_bond_angstrom": 2.593, "share_of_its_oxygens_on_Si": 0.39, "share_of_its_oxygens_on_Hf": 0.61}, "Tl": {"effective_coordination_number": 3.22, "oxygen_bond_angstrom": 2.55, "share_of_its_oxygens_on_Si": 0.62, "share_of_its_oxygens_on_Hf": 0.54}}, "Si_O_Si_bridges": 44, "oxygens_on_one_Si": 8, "O_O_bonds": 0}, "structure_from_the_learned_potentials": {"cell_angstrom": [10.5, 10.5, 30.0], "elements": "Si O O O O O Si O O O O O Si Si O Si O O O Si O O O Si O Si Si Si O O Si Si O Si Si Si O O O Si Si O Si O O Si O O O O O Si O Si O O O O Si O Si O Si O O O O O O O O O O O O O O O Hf Hf O O O O O Hf Hf Hf Hf O O O O O O O Hf O Hf Hf O Hf O Hf Hf O O O O O Hf O O O O O O Hf O O O Hf O O Hf Hf O Hf O O Hf O Hf Hf O Hf O O O O O O Hf Hf O Ba Tl Ba Ba O O Tl Tl O O O Ba Tl", "tags": "11011111001111111000010010000111011000100000100000101010101000101110011111122212122121211121221121222221222111211212211212111112221221221112221111111111111111", "positions_angstrom": [[9.975, 1.836, 12.073], [1.432, 7.601, 12.733], [5.498, 1.942, 8.068], [5.646, 7.93, 12.141], [8.453, 1.38, 12.399], [3.719, 7.792, 10.199], [2.54, 6.812, 9.686], [1.969, 1.326, 17.216], [8.62, 5.064, 6.968], [3.021, 6.167, 8.274], [3.301, 1.091, 12.729], [7.629, 3.545, 11.338], [5.014, 8.54, 10.785], [7.177, 2.466, 12.507], [3.773, 6.365, 12.844], [0.814, 3.823, 13.937], [5.981, 5.471, 11.52], [2.45, 4.68, 6.065], [6.457, 4.384, 8.297], [3.416, 8.642, 6.529], [3.221, 0.674, 7.708], [8.05, 5.723, 9.647], [1.993, 8.897, 7.325], [6.089, 3.212, 7.245], [0.103, 4.338, 15.255], [8.752, 9.887, 7.59], [2.376, 6.126, 6.759], [6.188, 8.374, 8.08], [5.011, 3.895, 6.242], [3.816, 1.73, 10.196], [2.21, 6.243, 12.441], [4.411, 1.07, 11.545], [9.232, 0.253, 6.29], [7.578, 5.172, 11.16], [2.738, 0.208, 16.33], [0.744, 7.982, 7.851], [3.233, 3.182, 8.06], [9.786, 8.64, 7.762], [1.128, 7.617, 9.388], [7.53, 5.58, 8.084], [8.826, 3.444, 6.869], [0.48, 1.343, 7.908], [0.002, 1.269, 6.348], [3.533, 9.895, 5.498], [2.18, 5.785, 10.859], [3.462, 3.5, 6.461], [7.404, 2.807, 6.398], [4.726, 8.61, 7.462], [8.807, 0.345, 8.909], [3.287, 2.171, 5.554], [1.376, 3.673, 18.742], [3.953, 1.818, 8.609], [0.594, 0.8, 12.72], [2.821, 0.724, 6.101], [1.69, 4.978, 13.276], [9.991, 2.781, 5.941], [5.814, 1.679, 12.005], [9.069, 2.975, 8.411], [5.388, 6.382, 12.732], [6.768, 6.92, 7.662], [9.789, 1.638, 8.968], [0.836, 6.633, 6.921], [1.938, 1.125, 13.602], [7.237, 9.408, 7.416], [4.596, 10.011, 11.233], [10.282, 1.86, 10.482], [10.265, 3.257, 12.803], [3.229, 7.18, 5.848], [1.272, 0.677, 5.587], [8.506, 5.97, 12.185], [6.969, 3.032, 13.974], [6.181, 8.571, 9.674], [9.047, 5.309, 20.788], [0.988, 1.693, 20.306], [9.033, 1.877, 20.919], [10.152, 5.335, 24.452], [2.095, 5.341, 24.492], [7.663, 3.593, 22.684], [2.568, 1.954, 19.12], [0.947, 0.085, 24.072], [9.154, 8.786, 20.827], [10.19, 3.585, 22.495], [2.096, 8.834, 24.492], [6.263, 8.957, 20.362], [4.897, 5.347, 24.433], [10.172, 0.042, 20.4], [3.528, 8.84, 22.957], [10.453, 3.654, 20.332], [2.632, 5.289, 19.053], [3.736, 8.743, 20.794], [4.898, 1.846, 24.435], [3.576, 0.121, 18.98], [10.189, 7.087, 22.496], [4.938, 7.092, 22.475], [5.73, 8.197, 16.373], [6.555, 3.483, 18.827], [8.78, 5.343, 22.98], [9.144, 0.476, 18.75], [8.78, 1.843, 22.979], [0.948, 7.088, 24.074], [7.665, 7.095, 22.684], [6.188, 0.095, 24.067], [4.897, 8.844, 24.431], [2.716, 8.71, 18.944], [0.949, 3.586, 24.074], [2.409, 0.087, 22.674], [4.937, 3.59, 22.479], [6.323, 1.849, 20.829], [6.839, 5.19, 16.906], [1.068, 5.381, 20.529], [6.19, 3.594, 24.067], [1.503, 6.98, 18.668], [6.362, 5.32, 20.607], [7.337, 5.344, 24.496], [3.916, 3.481, 18.802], [2.412, 3.59, 22.677], [10.152, 8.843, 24.451], [7.758, 5.262, 19.04], [6.336, 0.614, 18.61], [2.099, 1.836, 24.491], [4.06, 7.122, 18.797], [6.19, 7.094, 24.064], [3.787, 5.294, 20.751], [9.081, 3.539, 18.829], [5.335, 7.197, 20.424], [5.321, 6.481, 17.108], [0.99, 9.11, 19.863], [3.529, 1.839, 22.96], [7.34, 1.846, 24.502], [7.661, 0.096, 22.685], [5.209, 3.595, 20.415], [7.337, 8.846, 24.497], [3.528, 5.342, 22.959], [5.182, 0.145, 20.307], [2.409, 7.09, 22.672], [8.779, 8.845, 22.978], [9.196, 6.729, 18.642], [3.538, 5.432, 16.961], [2.594, 9.195, 16.916], [4.936, 0.093, 22.478], [10.157, 1.836, 24.448], [10.188, 0.083, 22.492], [10.377, 7.075, 20.178], [7.718, 1.892, 19.344], [4.197, 0.659, 15.863], [8.186, 5.206, 14.707], [0.021, 8.743, 14.197], [7.698, 8.978, 18.0], [5.246, 2.93, 16.413], [1.956, 0.006, 14.79], [6.506, 6.883, 18.731], [1.52, 6.466, 16.07], [9.395, 7.934, 11.129], [5.917, 6.322, 14.216], [3.768, 1.909, 20.835], [1.826, 2.579, 14.279], [4.632, 9.032, 14.438], [10.128, 2.216, 16.696]]}, "structure_after_r2SCAN": {"cell_angstrom": [10.5, 10.5, 30.0], "elements": "Si O O O O O Si O O O O O Si Si O Si O O O Si O O O Si O Si Si Si O O Si Si O Si Si Si O O O Si Si O Si O O Si O O O O O Si O Si O O O O Si O Si O Si O O O O O O O O O O O O O O O Hf Hf O O O O O Hf Hf Hf Hf O O O O O O O Hf O Hf Hf O Hf O Hf Hf O O O O O Hf O O O O O O Hf O O O Hf O O Hf Hf O Hf O O Hf O Hf Hf O Hf O O O O O O Hf Hf O Ba Tl Ba Ba O O Tl Tl O O O Ba Tl", "tags": "11011111001111111000010010000111011000100000100000101010101000101110011111122212122121211121221121222221222111211212211212111112221221221112221111111111111111", "positions_angstrom": [[10.075, 1.713, 12.071], [1.159, 6.954, 12.744], [5.498, 1.942, 8.068], [5.595, 7.895, 12.186], [8.518, 1.284, 12.318], [3.665, 7.832, 10.244], [2.552, 6.805, 9.679], [2.563, 1.045, 17.067], [8.62, 5.064, 6.968], [3.021, 6.167, 8.274], [3.355, 1.22, 12.671], [7.72, 3.572, 11.348], [4.997, 8.528, 10.818], [7.278, 2.416, 12.43], [3.761, 6.278, 12.816], [1.024, 3.651, 13.889], [6.015, 5.46, 11.554], [2.45, 4.68, 6.065], [6.457, 4.384, 8.297], [3.416, 8.642, 6.529], [3.221, 0.674, 7.708], [8.052, 5.72, 9.627], [1.993, 8.897, 7.325], [6.089, 3.212, 7.245], [0.47, 4.573, 15.072], [8.752, 9.887, 7.59], [2.376, 6.126, 6.759], [6.188, 8.374, 8.08], [5.011, 3.895, 6.242], [3.85, 1.725, 10.184], [2.27, 5.87, 12.346], [4.468, 1.081, 11.527], [9.232, 0.253, 6.29], [7.603, 5.205, 11.14], [3.238, -0.07, 16.09], [0.744, 7.982, 7.851], [3.233, 3.182, 8.06], [9.786, 8.64, 7.762], [1.13, 7.597, 9.388], [7.53, 5.58, 8.084], [8.826, 3.444, 6.869], [0.48, 1.343, 7.908], [0.002, 1.269, 6.348], [3.533, 9.895, 5.498], [2.283, 5.639, 10.724], [3.462, 3.5, 6.461], [7.404, 2.807, 6.398], [4.726, 8.61, 7.462], [8.807, 0.345, 8.909], [3.287, 2.171, 5.554], [2.004, 3.408, 18.569], [3.953, 1.818, 8.609], [0.692, 0.66, 12.688], [2.821, 0.724, 6.101], [2.127, 4.354, 12.914], [9.991, 2.781, 5.941], [5.901, 1.672, 11.918], [9.069, 2.975, 8.411], [5.374, 6.336, 12.782], [6.768, 6.92, 7.662], [9.789, 1.638, 8.968], [0.836, 6.633, 6.921], [2.043, 0.956, 13.586], [7.237, 9.408, 7.416], [4.663, 10.024, 11.236], [10.335, 1.831, 10.472], [10.311, 3.098, 12.894], [3.229, 7.18, 5.848], [1.272, 0.677, 5.587], [8.54, 6.024, 12.13], [7.099, 2.876, 13.936], [6.148, 8.506, 9.683], [9.693, 5.052, 20.614], [1.647, 1.441, 20.147], [9.674, 1.631, 20.729], [10.805, 5.08, 24.271], [2.748, 5.086, 24.311], [8.316, 3.338, 22.503], [3.215, 1.684, 18.958], [1.6, -0.17, 23.891], [9.806, 8.539, 20.619], [10.843, 3.33, 22.314], [2.75, 8.58, 24.311], [6.894, 8.679, 20.193], [5.55, 5.092, 24.252], [10.833, -0.193, 20.231], [4.181, 8.585, 22.776], [11.095, 3.392, 20.166], [3.254, 5.033, 18.883], [4.365, 8.476, 20.606], [5.552, 1.591, 24.254], [4.237, -0.134, 18.798], [10.842, 6.832, 22.315], [5.591, 6.837, 22.294], [6.702, 8.077, 16.198], [7.188, 3.246, 18.642], [9.433, 5.088, 22.799], [9.848, 0.285, 18.551], [9.433, 1.588, 22.798], [1.601, 6.833, 23.893], [8.318, 6.84, 22.503], [6.841, -0.16, 23.886], [5.55, 8.589, 24.25], [3.361, 8.476, 18.767], [1.602, 3.332, 23.893], [3.062, -0.168, 22.493], [5.59, 3.335, 22.298], [6.976, 1.601, 20.649], [7.313, 4.949, 16.635], [1.721, 5.119, 20.355], [6.843, 3.339, 23.886], [2.14, 6.73, 18.489], [7.014, 5.066, 20.462], [7.99, 5.09, 24.315], [4.53, 3.237, 18.646], [3.065, 3.335, 22.496], [10.806, 8.588, 24.27], [8.387, 5.013, 18.916], [7.002, 0.336, 18.45], [2.752, 1.581, 24.31], [4.705, 6.926, 18.536], [6.843, 6.84, 23.883], [4.444, 5.084, 20.542], [9.713, 3.3, 18.663], [5.945, 6.926, 20.22], [5.968, 6.371, 16.809], [1.634, 8.876, 19.674], [4.182, 1.584, 22.779], [7.993, 1.591, 24.321], [8.315, -0.159, 22.504], [5.852, 3.344, 20.24], [7.99, 8.591, 24.316], [4.181, 5.087, 22.778], [5.838, -0.115, 20.128], [3.062, 6.835, 22.491], [9.433, 8.59, 22.797], [9.843, 6.452, 18.491], [4.176, 5.182, 16.763], [3.15, 8.942, 16.737], [5.589, -0.162, 22.297], [10.81, 1.582, 24.267], [10.841, -0.172, 22.312], [11.034, 6.824, 20.01], [8.343, 1.647, 19.158], [4.668, 0.406, 15.556], [8.513, 5.047, 14.483], [0.46, 8.28, 14.629], [8.45, 8.684, 18.01], [5.629, 2.852, 16.239], [2.274, -0.249, 14.668], [7.118, 6.583, 18.519], [2.381, 6.306, 15.88], [9.74, 7.944, 11.39], [5.948, 6.215, 14.253], [4.426, 1.65, 20.65], [1.764, 2.292, 14.471], [6.14, 9.374, 14.392], [10.732, 2.064, 16.661]]}, "run_times": ["melt and quench of 2 cells with the learned potential PET-MAD, 64 runs (158 atoms): 1,939 to 5,186 s each on 4 vCPUs (AMD EPYC, Intel Xeon).", "r²SCAN relaxation, 123 runs (158 atoms): 122 to 1,612 s each on 16 vCPUs (AMD EPYC, Intel Xeon).", "HSE06 single point, 4 runs (158 atoms): 371 to 1,193 s each on 16 vCPUs (AMD EPYC, Intel Xeon)."]}